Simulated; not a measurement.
{"formula": "K2SrCdSb2", "space_group": "Pmc2_1", "property": "Seebeck coefficient against doping and temperature", "of": {"carriers": "holes"}, "method": {"name": "Boltzmann equation at a constant relaxation time, on r²SCAN's bands with spin–orbit coupling and without rVV10", "program": "The DFT code and BoltzTraP2 26.3.1", "known_error": "In our tests on 18 doped crystals with gaps under 1 eV in r²SCAN, it missed 76 measured coefficients by 24 μV/K in the median, and nine in ten by under 100. Our checks add no k-points between the lines that a note describes, so a value can occasionally be off by several times what they show, above all where many bands cross near an edge, as in a supercell."}, "notes": ["Each mass is that of one parabolic band with as many holes and the same conductivity or Seebeck coefficient. Those are of the holes alone, and count the undoped crystal's own among them.", "The values without an axis are for grains of all orientations side by side.", "While one sign of carrier conducts, the coefficient depends on how the relaxation time changes with energy, and not on its length. The second set of values has scattering in proportion to the density of states, which in doped crystals missed measurements by more, nearly always falling short, and sometimes had the wrong sign.", "The highest power factor is sought among the dopings of 10¹⁷ to 10²¹ per cm³ that give the coefficient the carriers' own sign, and leave the Fermi level within 0.5 eV of the gap.", "Doping only moves the Fermi level in the static crystal's bands, which is crude at 10²¹ per cm³. Phonon drag and polarons are left out, and whether the crystal can be so doped or so heated isn't calculated.", "The remaining notes are on the crystal's structure and ground state.", "Without spin–orbit coupling, a narrow gap in r²SCAN+rVV10 of a compound of Sb, Te, Hg or Tl can be too wide as well as too narrow.", "With spin–orbit coupling a gap in r²SCAN+rVV10 is usually too narrow, so it needn't be nearer the real one than the gap without."], "caution": "Some of these results are doubtful; see the notes after them.", "structure": {"cell": {"a": 4.942, "b": 9.827, "c": 8.185}, "sites": [["K", "2a", 0, 0.1616, 0], ["K", "2b", 0.5, 0.0761, 0.3141], ["Sr", "2a", 0, 0.4544, 0.343], ["Cd", "2b", 0.5, 0.3241, 0.6884], ["Sb", "2a", 0, 0.1844, 0.5904], ["Sb", "2b", 0.5, 0.3898, 0.0576]], "relaxed_in": "r²SCAN+rVV10", "starting_structure": "a calculated one from the Materials Project"}, "values": {"net_doping_per_cm3": [1e+18, 1e+19, 1e+20, 1e+21], "seebeck_coefficient_microvolt_per_K": {"300 K": [422, 236, 97, 24], "600 K": [525, 344, 168, 47], "900 K": [19, 383, 218, 70]}, "seebeck_coefficient_with_scattering_by_density_of_states_microvolt_per_K": {"300 K": [339, 154, 45, -3], "600 K": [356, 260, 100, -1], "900 K": [-327, 179, 143, 9]}, "seebeck_coefficient_by_axis_microvolt_per_K": {"a": {"300 K": [438, 252, 109, 23], "600 K": [539, 358, 178, 50], "900 K": [8, 392, 226, 77]}, "b": {"300 K": [405, 216, 84, 26], "600 K": [478, 343, 185, 48], "900 K": [-285, 335, 238, 70]}, "c": {"300 K": [410, 224, 86, 26], "600 K": [516, 329, 156, 43], "900 K": [142, 378, 206, 60]}}, "conductivity_over_relaxation_time_1e18_per_ohm_m_s": {"300 K": [0.059, 0.56, 4.1, 23], "600 K": [0.043, 0.42, 3.6, 22], "900 K": [0.1, 0.35, 3.1, 20]}, "conductivity_over_relaxation_time_by_axis_1e18_per_ohm_m_s": {"a": {"300 K": [0.076, 0.73, 6.2, 38], "600 K": [0.063, 0.61, 5.7, 36], "900 K": [0.16, 0.54, 5.0, 34]}, "b": {"300 K": [0.0092, 0.084, 0.48, 4.8], "600 K": [0.0062, 0.057, 0.48, 4.3], "900 K": [0.038, 0.054, 0.46, 3.7]}, "c": {"300 K": [0.093, 0.86, 5.7, 27], "600 K": [0.061, 0.59, 4.8, 25], "900 K": [0.11, 0.46, 4.0, 23]}}, "undoped_seebeck_coefficient_microvolt_per_K": {"300 K": -505, "600 K": -295, "900 K": -216}, "undoped_seebeck_coefficient_with_scattering_by_density_of_states_microvolt_per_K": {"300 K": -936, "600 K": -492, "900 K": -335}, "undoped_seebeck_coefficient_by_axis_microvolt_per_K": {"a": {"300 K": -558, "600 K": -308, "900 K": -231}, "b": {"300 K": -917, "600 K": -513, "900 K": -365}, "c": {"300 K": -235, "600 K": -161, "900 K": -112}}, "undoped_conductivity_over_relaxation_time_1e18_per_ohm_m_s": {"300 K": 1.3e-05, "600 K": 0.01, "900 K": 0.12}, "undoped_conductivity_over_relaxation_time_by_axis_1e18_per_ohm_m_s": {"a": {"300 K": 1.8e-05, "600 K": 0.015, "900 K": 0.19}, "b": {"300 K": 6.9e-06, "600 K": 0.0053, "900 K": 0.06}, "c": {"300 K": 1.4e-05, "600 K": 0.01, "900 K": 0.11}}, "undoped_carriers_of_each_sign_per_cm3": {"300 K": 54000000000000.0, "600 K": 5.3e+16, "900 K": 7.6e+17}, "fermi_level_below_the_valence_band_top_eV": {"300 K": [-0.06, 0.0, 0.1, 0.36], "600 K": [-0.19, -0.07, 0.07, 0.34], "900 K": [-0.33, -0.17, 0.02, 0.32]}, "conductivity_mass_in_electron_masses": {"300 K": [0.47, 0.51, 0.68, 1.2], "600 K": [0.66, 0.67, 0.77, 1.3], "900 K": [0.82, 0.83, 0.9, 1.4]}, "seebeck_mass_in_electron_masses": {"300 K": [0.57, 0.6, 0.75, 0.81], "600 K": [0.71, 0.72, 0.78, 0.8], "900 K": [0.78, 0.78, 0.81, 0.8]}, "highest_power_factor_over_relaxation_time_1e10_W_per_m_K2_s": {"300 K": 4.1, "600 K": 10, "900 K": 16}, "doping_at_that_power_factor_per_cm3": {"300 K": 6e+19, "600 K": 1e+20, "900 K": 2e+20}, "seebeck_coefficient_at_that_power_factor_microvolt_per_K": {"300 K": 124, "600 K": 146, "900 K": 160}, "gap_of_these_bands_eV": 0.58}, "ground_state": {"method": "r²SCAN+rVV10", "program": "dft", "energy_above_hull_meV_per_atom": 0, "magnetic_order": "none"}, "notes_on_the_results": {"notes": ["The undoped crystal's own electrons and holes change the coefficient by 10 μV/K or more up to 10¹⁸ per cm³ at 600 K and up to 10¹⁹ at 900 K, and the second set's often at heavier doping and lower temperature too. Those values hang on the gap, and on giving electrons and holes the same relaxation time. r²SCAN usually makes a gap too narrow. HSE06 gives these bands a gap of 0.73 eV.", "The bands have a gap of 0.58 eV, against a gap of 0.74 eV without spin–orbit coupling.", "Within 0.3 eV of their top, the valence bands have maxima at Γ (one valley) and at Γ (one valley, 0.18 eV lower).", "The sums count the calculated bands' states within 1.2 eV of the band edges, with BoltzTraP2's limit on the Fermi function's argument (fd._FD_XMAX) set to 60. For the second set, our script finds the mean squared velocity at each energy in bins of 0.005 meV, on up to eight randomly shifted k-meshes.", "BoltzTraP2 interpolated the bands from 373 k-points that symmetry leaves distinct, and misses further points near the edges by about 1 meV. The crystal's lattice planes lie up to 9.8 Å apart, so each k-point near a band edge was put on a line of 12 across the zone, at right angles to those planes. As a check, the sums were repeated with lines of half as many, and with a Fourier series that is smoother from one line to the next, each time with other random shifts. That changes the given tables of Seebeck coefficients and conductivities by 1% or less, with a coefficient's size taken as at least 86 μV/K and at most 500.", "The undoped values hang on the gap, and the coefficient above all on the assumption that electrons and holes have the same relaxation time. At 300 and 600 K they hold only for a perfect crystal, since a real one's defects can outnumber so few carriers."]}, "run_times": {"this_property": ["r²SCAN single point, 2 runs (12 atoms): 15 s (24 k-points) and 41 s (108 k-points) on 4 vCPUs (Intel Xeon).", "r²SCAN single point with band energies, 2 runs (12 atoms, 60 k-points): 53 s (bands at 8 k-points) and 2.5 min (bands at 87 k-points) on 4 vCPUs (Intel Xeon).", "r²SCAN+SOC single point with band energies, 4 runs (12 atoms, 54 k-points): from 22 s (bands at 28 k-points) to 68 s (bands at 67 k-points) on 16 vCPUs (AMD EPYC), summing to 3.0 min.", "r²SCAN+SOC single point with band energies (12 atoms, 54 k-points, bands at 225 k-points): 6.0 min on 16 vCPUs (Intel Xeon).", "BoltzTraP2, band interpolation and Boltzmann transport, 3 runs (12 atoms, 18 bands): from 22 s (373 irreducible k-points) to 31 s (283 irreducible k-points) on 4 vCPUs (AMD EPYC), summing to 83 s.", "BoltzTraP2, band interpolation and search for valleys (12 atoms, 18 bands, 154 irreducible k-points): 5 s on 4 vCPUs (AMD EPYC).", "Together these used 2.8 vCPU-hours."]}}